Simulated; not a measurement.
{"formula": "AgPd(IO3)3", "space_group": "P-1", "property": "the gap in a hybrid that is tuned to an exact condition in this crystal", "method": {"name": "an optimally tuned hybrid, starting from the crystal as relaxed in r²SCAN", "program": "Our DFT code; Quantum ESPRESSO 7.5 and the patched development version 8.0dev_s227 for the tuning; Wannier90 4.0.3", "run_in": "an optimally tuned hybrid with spin–orbit coupling", "in_general": "It is a PBE-based variant of Wing et al.'s hybrid (arXiv:2012.03278). Exact exchange has a share 1/ε∞ at long range. At short range it is tuned until removing an electron from a valence Wannier function costs its level's depth. Elements beyond Ni bring spin–orbit coupling. On 16 simple solids' measured cells, ours missed measured gaps by 0.13 eV on average, 0.4 at worst, allowing for omitted zero-point motion. Quantum ESPRESSO gives the energies, Wannier90 the function, pydefect the images' term and our DFT code the bands. Our own scripts find the share and the function's level and spread, and take spin–orbit coupling and off-mesh edges from a simpler hybrid.", "caveats": ["With r²SCAN's permittivity in place of a hybrid's, this version's gaps lay 0.1 eV under the published method's on average in 16 solids, and 0.3 eV under at most."]}, "notes": ["The crystal as relaxed in r²SCAN was calculated, with no atom moved, in a hybrid based on PBE whose share of exact exchange changes smoothly with the distance between electrons, from one value to another, and is half-way at 1.3 Å. That distance, set by a range parameter of 0.2 per bohr, is held fixed. Quantum ESPRESSO and Wannier90 tuned the share, and our DFT code gave the bands."], "caution": "Some of these results are doubtful; see the notes after them.", "values": {"band_gap_by_the_optimally_tuned_hybrid_in_eV": 3.91, "excess_of_the_least_direct_gap_over_the_band_gap_by_the_optimally_tuned_hybrid_in_eV": 0.05, "tuned_share_of_exact_exchange_at_short_range_in_%": 25.7, "spread_of_the_Wannier_function_that_it's_tuned_on_in_Å²": 0.92}, "structure": {"cell": {"a": 7.385, "b": 8.078, "c": 8.519, "alpha": 63.18, "beta": 76.7, "gamma": 82.74}, "sites": [["Ag", "2i", 0.3085, 0.164, 0.1635], ["Pd", "1a", 0, 0, 0], ["Pd", "1b", 0, 0, 0.5], ["I", "2i", 0.2588, 0.6448, 0.7632], ["I", "2i", 0.2815, 0.2054, 0.5992], ["I", "2i", 0.3045, 0.7114, 0.2145], ["O", "2i", 0.0817, 0.2222, 0.7703], ["O", "2i", 0.107, 0.861, 0.7236], ["O", "2i", 0.137, 0.2272, 0.438], ["O", "2i", 0.2198, 0.56, 0.0018], ["O", "2i", 0.2724, 0.9329, 0.014], ["O", "2i", 0.3253, 0.4466, 0.5065], ["O", "2i", 0.3319, 0.828, 0.3469], ["O", "2i", 0.4512, 0.3282, 0.8649], ["O", "2i", 0.4781, 0.764, 0.6874]], "relaxed_in": "r²SCAN", "starting_structure": "a measured one from the Crystallography Open Database"}, "notes_on_the_results": {"notes": ["At long range the share is 21.8%, the inverse of the electronic permittivity, which by perturbation theory in r²SCAN is 4.58, the mean of the principal values 4.19, 4.60 and 4.96.", "The share at short range was tuned on a Wannier function of the topmost isolated valence bands (36 per formula unit). Of the functions nearest to Pd, which make up 47% of the levels near the valence top, it had the highest mean level in a first trial. Its centre is at Pd, and its spread is 0.92 Å². The functions nearest to O make up 34%, and tuning on one of them could move the gap by a few tenths of an eV or more.", "In exact theory, taking an electron out of the highest filled level costs just that level's depth. A solid's bands are too spread out to show whether a hybrid obeys this, so it is asked of the function. In a cell of 56 atoms, with 0.45 eV added for the hole's periodic images, taking the electron out cost 0.03 eV more than the depth at a share of 25%, and 0.15 eV less than the depth at a share of 29%. A straight line through those gives the tuned share, 25.7%. An error of a tenth in the images' term would move that by 1.0 points.", "Band gap in the tuned hybrid, with spin–orbit coupling: 3.91 eV, indirect, from the zone-boundary point k = (0, 0.5, 0) to the zone-boundary point k = (0.5, 0, 0). The least direct gap is 3.96 eV, at the zone-boundary point k = (0.5, 0, 0). Without the coupling the band gap is 3.96 eV. The change that the coupling makes was found on a coarser k-mesh. Here k is in the reciprocal axes of the conventional cell."]}, "run_times": {"this_calculation": ["Our DFT code, r²SCAN DFPT permittivity and Born charges with their ground state (28 atoms, 36 k-points, further k-points of its own for the field's response): 2.2 min on 16 vCPUs (AMD EPYC).", "pydefect, image-charge correction: 2 s on 4 vCPUs (AMD EPYC).", "Our DFT code, PBE-based global hybrid single point with band energies (28 atoms, 3×3×3 k-mesh, bands at 8 k-points): 3.0 min on 32 vCPUs (AMD EPYC).", "Our DFT code, PBE-based global hybrid single point with band energies (28 atoms, 8 k-points, bands at 5 k-points): 95 s on 16 vCPUs (AMD EPYC).", "Our DFT code, range-separated hybrid single point (28 atoms, 3×3×3 k-mesh): 3.1 min on 32 vCPUs (Intel Xeon).", "Our DFT code, range-separated hybrid single point (28 atoms, 8 k-points): 55 s on 16 vCPUs (AMD EPYC).", "Our DFT code, r²SCAN+SOC single point with band energies (28 atoms, 18 k-points, with a search for the band edges over many further k-points): 25 s on 16 vCPUs (AMD EPYC).", "Our DFT code, PBE-based global hybrid+SOC single point with band energies (28 atoms, 8 k-points, bands at 2 k-points): 5.8 min on 32 vCPUs (AMD EPYC)."]}}